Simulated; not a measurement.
{"material": "amorphous Ta₈₈Lu₁₂ oxide", "family": "amorphous high-κ oxides", "design": {"base": "Ta", "second": "Lu", "second_percent": 12, "third": null, "third_percent": 0, "fourth": null, "fourth_percent": 0, "nitrogen": 0}, "nominal_atomic_percent": {"Lu": 3.55, "O": 70.41, "Ta": 26.04}, "method": "One cell of this glass, which learned potentials quenched from the melt and DFT then relaxed. One cell's values scatter about the glass's. Springs kept the hot anions from pairing. So fast a quench leaves more disorder than a real glass has, and the composition may really crystallise or unmix. VASP then calculated the cells in r²SCAN+rVV10 at one k-point, without spin. A cell counts as relaxed if no force is over 0.15 eV/Å. A learned potential proposes how the ions follow a strain or a field, and directions in which it slides are pinned. That can leave one cell's modulus a fifth too high. The moduli are Voigt's averages, an upper bound. Neighbours are counted within 1.32 times the cation's usual distance to its three nearest anions, and their means are over the cations. The mean bond length averages each kind of bond's median. The formation energy is from the elements' crystals and molecules, whose runs had their own cutoff and k-meshes, with no correction. The electrons' responses are plain r²SCAN's. The spectrum is of independent electrons on a finer mesh, with the empty bands raised by HSE06's shift. Tauc's line is fitted where α is 30,000 to 200,000 per cm, and no gap is given where it ends well below the cells' lowest transitions. The index is at 633 nm, from ε∞ in a finite field, with that spectrum's dispersion.", "check_against_measurements": {"summary": "Against measurements on dense films and bulk glasses of oxides and oxynitrides, this method's mean error, and its root-mean-square error in a change, were: density 1% low and 5% (45 cases); Young's modulus 18% low and 21% (29 cases); index 1% high and 3% (34 cases); dielectric constant κ 3% low and 37% (76 cases); Tauc gap 13% low and 23% (31 cases, and 1 with no value). Over amorphous materials of all sorts, they were 1% high and 2% for 50 bond lengths, and 1% high and 13% for 53 coordination numbers. No formation energy or thermal conductivity was compared.", "properties": {"density": {"bar": "met", "least_change_taken_as_resolved": "12%"}, "Young's modulus": {"bar": "missed, with an error in a change of 21% (23% among films), against a bar of 11% and 64% for predicting no change", "least_change_taken_as_resolved": "26%"}, "refractive index": {"bar": "missed, with an error in a change of 4.1% among films, against a bar of 3.5% and 19% for predicting no change", "least_change_taken_as_resolved": "7%"}, "dielectric constant κ": {"bar": "missed, with an error in a change of 37% (45% among films), against a bar of 15% and 90% for predicting no change", "least_change_taken_as_resolved": "57%"}, "Tauc gap": {"bar": "missed, with an error in a change of 23%, against a bar of 9% and 39% for predicting no change", "least_change_taken_as_resolved": "26%"}, "mean bond length": {"bar": "missed, with an error in a change of 2.7% among films, against a bar of 2% and 22% for predicting no change", "least_change_taken_as_resolved": "4%"}, "mean coordination number": {"bar": "missed, with an error in a change of 13% (15% among films), against a bar of 10% and 69% for predicting no change", "least_change_taken_as_resolved": "17%"}}}, "atoms_in_the_cell": {"Lu": 4, "O": 71, "Ta": 26}, "density_g_per_cm3": 7.845, "youngs_modulus_gpa": 106.303, "mean_coordination": 5.967, "mean_bond_length_angstrom": 2.007, "formation_energy_ev_per_atom": -3.125, "static_dielectric_constant": 20.756, "refractive_index": 2.105, "tauc_gap_ev": 4.747, "bulk_modulus_gpa": 84.253, "shear_modulus_gpa": 41.212, "electronic_dielectric_constant": 4.253, "hse06_gap_between_levels_at_gamma_ev": 4.852, "failures": [], "structure_from_the_learned_potential": {"cubic_cell_side_angstrom": 11.309, "positions_angstrom": {"Lu": [[6.327, 9.813, 10.195], [6.929, 7.766, 3.891], [5.027, 8.745, 6.75], [7.471, 1.603, 0.765]], "O": [[9.087, 5.961, 0.769], [0.437, 2.402, 10.33], [5.735, 3.217, 3.745], [4.796, 4.98, 9.029], [2.988, 3.746, 10.596], [8.732, 3.298, 8.162], [1.386, 10.71, 1.123], [6.863, 7.787, 6.098], [6.627, 2.021, 7.398], [1.81, 11.266, 9.133], [10.88, 10.292, 10.2], [0.775, 11.136, 6.55], [7.78, 1.825, 3.168], [10.274, 4.672, 9.995], [4.423, 0.966, 2.405], [8.235, 8.948, 10.908], [3.014, 6.668, 4.242], [2.448, 7.603, 2.072], [7.542, 5.653, 7.401], [0.844, 4.723, 4.307], [6.494, 5.424, 11.181], [3.468, 8.684, 8.369], [2.201, 1.295, 3.816], [2.368, 3.834, 6.455], [4.904, 3.619, 1.174], [9.041, 7.342, 4.572], [1.978, 10.183, 3.894], [8.027, 3.513, 5.314], [9.834, 7.258, 7.712], [10.28, 9.204, 1.524], [0.108, 2.084, 5.207], [0.131, 3.191, 7.794], [9.005, 2.518, 10.774], [10.37, 4.919, 6.087], [5.456, 4.272, 6.405], [0.73, 8.948, 8.007], [6.111, 10.594, 6.717], [7.801, 10.028, 3.374], [5.869, 7.924, 0.039], [4.094, 2.61, 8.187], [3.845, 6.324, 0.117], [0.588, 7.062, 5.749], [3.292, 6.27, 7.119], [5.031, 8.882, 4.599], [2.102, 8.758, 10.827], [7.199, 0.243, 9.103], [9.39, 4.774, 3.516], [0.92, 6.312, 8.45], [6.884, 10.836, 0.705], [6.414, 8.345, 8.567], [6.813, 5.648, 3.568], [11.023, 7.616, 10.66], [8.611, 9.575, 7.52], [4.975, 7.623, 2.512], [10.095, 0.77, 8.349], [10.974, 3.512, 1.307], [4.571, 11.163, 9.119], [5.941, 2.324, 10.447], [7.755, 7.954, 1.856], [1.676, 4.987, 1.205], [10.607, 11.214, 3.861], [0.162, 6.692, 3.022], [3.052, 4.178, 3.252], [7.901, 3.655, 1.518], [2.848, 8.684, 5.869], [9.082, 0.248, 1.706], [3.724, 9.742, 2.242], [4.326, 9.762, 11.112], [8.419, 6.78, 9.624], [8.525, 0.535, 5.625], [2.347, 1.944, 1.35]], "Ta": [[4.268, 2.896, 2.73], [10.382, 6.134, 4.5], [8.701, 0.323, 3.723], [10.25, 2.57, 9.069], [2.719, 0.075, 2.339], [0.837, 0.343, 4.764], [7.365, 3.845, 6.957], [4.681, 4.775, 10.901], [4.097, 8.086, 0.968], [9.484, 4.133, 0.497], [3.346, 8.498, 3.892], [10.559, 6.485, 9.277], [7.602, 6.986, 0.047], [7.728, 11.179, 7.264], [8.374, 9.736, 1.353], [0.535, 3.741, 5.949], [5.466, 1.539, 8.867], [7.615, 4.037, 3.461], [1.86, 5.778, 2.926], [0.314, 9.301, 0.246], [3.931, 4.45, 7.385], [1.517, 3.247, 0.346], [3.099, 9.907, 9.651], [7.9, 7.557, 7.665], [1.772, 7.507, 7.028], [0.217, 10.7, 8.365]]}}, "structure_relaxed_by_dft": {"cubic_cell_side_angstrom": 11.145, "positions_angstrom": {"Lu": [[6.153, 9.65, 10.01], [7.162, 7.648, 3.846], [5.236, 8.616, 6.815], [7.32, 1.335, 0.335]], "O": [[8.779, 5.826, 0.82], [0.687, 2.519, 9.927], [5.006, 3.111, 4.218], [4.192, 4.704, 9.29], [3.247, 3.044, 11.06], [8.751, 3.649, 8.081], [1.759, 10.228, 0.583], [7.43, 8.493, 6.002], [7.092, 1.944, 7.374], [1.581, 0.017, 8.862], [10.974, 9.611, 9.949], [0.207, 10.999, 6.251], [6.992, 1.514, 3.097], [10.089, 4.525, 10.193], [3.918, 0.966, 2.09], [8.146, 8.758, 10.655], [2.784, 6.419, 3.669], [1.917, 7.531, 1.492], [7.83, 6.04, 6.665], [0.689, 4.728, 4.135], [6.492, 5.164, 10.794], [3.586, 9.038, 8.238], [2.321, 1.499, 4.067], [2.601, 4.2, 6.469], [5.082, 3.456, 1.782], [9.068, 6.901, 4.343], [0.669, 10.81, 3.335], [7.538, 3.367, 4.9], [10.124, 7.1, 7.593], [10.26, 9.028, 1.42], [0.612, 2.528, 5.894], [0.044, 4.308, 7.976], [9.077, 2.381, 10.636], [9.816, 4.567, 5.685], [5.931, 4.452, 6.873], [0.909, 8.882, 7.58], [6.1, 10.663, 7.414], [7.951, 9.73, 3.314], [5.658, 7.581, 10.839], [4.339, 2.536, 7.732], [3.966, 5.759, 0.583], [1.156, 6.378, 6.083], [3.934, 6.524, 7.213], [5.249, 8.073, 4.724], [2.353, 8.243, 10.32], [7.27, 0.384, 9.443], [8.822, 4.236, 2.914], [1.408, 6.398, 8.69], [6.742, 10.473, 0.779], [6.621, 8.115, 8.433], [6.489, 5.512, 3.354], [10.933, 7.054, 10.646], [9.109, 9.696, 7.813], [4.573, 7.915, 2.209], [9.842, 1.011, 8.232], [10.835, 3.457, 1.488], [4.42, 0.145, 9.371], [5.812, 2.511, 10.168], [7.508, 7.781, 1.688], [1.426, 5.085, 0.522], [9.984, 1.449, 4.072], [10.935, 6.285, 2.474], [2.44, 3.871, 2.447], [7.477, 3.263, 1.298], [2.943, 8.5, 5.72], [8.938, 0.28, 1.686], [3.085, 9.787, 3.235], [4.235, 9.601, 11.119], [8.553, 6.551, 9.349], [8.205, 0.184, 5.559], [1.428, 1.586, 1.442]], "Ta": [[3.669, 2.561, 3.066], [9.925, 5.384, 3.884], [8.394, 0.473, 3.582], [10.14, 2.765, 9.069], [2.169, 0.002, 2.213], [0.51, 0.946, 4.801], [7.808, 4.171, 6.552], [4.858, 4.198, 11.081], [3.89, 7.695, 0.511], [9.218, 3.994, 0.806], [3.557, 8.122, 3.928], [10.694, 6.049, 9.056], [7.515, 6.818, 10.96], [7.926, 0.144, 7.385], [8.337, 9.507, 1.314], [0.727, 4.393, 6.108], [5.57, 1.477, 8.587], [6.683, 3.72, 3.155], [1.559, 5.689, 2.353], [0.535, 8.566, 0.302], [4.181, 4.551, 7.468], [1.449, 3.159, 0.405], [2.936, 10.045, 9.682], [8.259, 7.726, 7.499], [2.142, 7.436, 7.226], [11.104, 10.357, 8.186]]}}, "run_times": ["melt and quench on the learned potential PET-MAD-S 1.6 (with VASP's single points, to correct its pressure), 6 runs (101 to 102 atoms): 4,783 to 6,497 s each on 4 vCPUs (AMD EPYC, Intel Xeon).", "r²SCAN+rVV10 relaxation in VASP, 6 runs (101 to 102 atoms): 1,068 to 8,475 s each on 16 vCPUs (AMD EPYC, Intel Xeon).", "r²SCAN response to a field in VASP, 4 runs (101 to 102 atoms): 1,505 to 3,880 s each on 16 vCPUs (AMD EPYC).", "r²SCAN+rVV10 force constants in VASP, 4 runs (101 to 102 atoms): 693 to 1,102 s each on 16 vCPUs (AMD EPYC).", "r²SCAN+rVV10 elastic constants in VASP, 6 runs (101 to 102 atoms): 635 to 1,886 s each on 16 vCPUs (AMD EPYC).", "HSE06 levels in VASP, 4 runs (101 to 102 atoms): 362 to 549 s each on 16 vCPUs (AMD EPYC, Intel Xeon).", "r²SCAN optical spectrum in VASP, 4 runs (101 to 102 atoms): 577 to 1,068 s each on 16 vCPUs (AMD EPYC).", "r²SCAN response to a field in VASP (again, by damped steps, as the Born charges had missed their sum rule) (101 atoms): 3,949 s on 16 vCPUs (AMD EPYC)."]}